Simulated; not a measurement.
{"film": "amorphous InGaZnO₄ of low density (5.24 g/cm³)", "defect": "an added H₂ molecule", "series": "H₂ molecules in amorphous InGaZnO₄ of low density (5.24 g/cm³), from site to site", "method": "Plane-wave PAW DFT in our DFT code, at the one k-point (¼, ¼, ¼) and at the film's own fixed lattice. r²SCAN found the structures, with the middle of a smooth cutoff at 330 eV in the searches and then at 540 eV. HSE06, DD-PBE0 and HISS are single points at those structures, at 510 eV. DD-PBE0 has 1/ε∞ = 0.307 of exact exchange, by the film's calculated ε∞, and HISS is a double range-separated hybrid. An even number of electrons was relaxed without spin, and then tested for a lower magnetic state in r²SCAN, but in the hybrids only at saddles with a narrow gap. \"HSE06, relaxed\" is no single point, but has each structure converged again in HSE06. At each charge DFT relaxed starting structures about the site, and for a full shell that stayed there a learned potential proposed more. The lowest form at the site was taken, which needn't be the lowest in the cell. Where hops were searched, it then settled, step by step, into any lower minimum that it reaches with its electrons kept, either over less than 0.2 eV or, if that minimum is no hop away, by a way no higher than its lowest hop. Values are for the settled form unless they say otherwise. Only intact H₂ was searched, and a split pair may lie lower. Its turning is treated as a harmonic vibration, which is crude in a wide void. A formation energy has the Fermi level at the conduction edge, counts O from ½O₂ and H from ½H₂ at rest, and has Kumagai and Oba's correction for a charge's images. A level (q/q′) is the Fermi level at which those charges tie. Levels are counted from the same method's conduction edge in the perfect cell, with its atoms at rest, so a negative one is in the gap and a positive one in the band. That edge is at Γ, from a 2×2×2 mesh. Electrons that spread over more than a quarter of the atoms are the band's, and give no value. Atoms' shares and charges, lengths and harmonic wavenumbers are r²SCAN's. A free energy adds the ideal gas and three modes for each atom that comes or goes, and no other change in the film's vibrations or edges. To see whether the glass itself had relaxed, each full shell's form was undone, with any missing O put back in the best of up to 25 holes. A form one hop away wasn't, and may include such a gain. It's the end of one of the lowest few hops, and others may end lower. In, Ga and Zn count as bonded to O within 2.65, 2.35 and 2.5 Å, and to H within 2.45, 2.2 and 2.25. A bond to O is broken or made if it passes that by 0.15 Å on both sides. Coordinates are in Å from the O, the vacant site, the H or the middle of two H.", "film's_making": "The film is modelled by 8 cubic, periodic and stoichiometric cells of 168 atoms, with no surface and no hydrogen of their own. A learned potential cooled each from a melt, at 10 K/ps from 1,900 to 700 K, in a swollen box that it then released, which left it less dense, with wider voids. r²SCAN relaxed the cells to zero pressure, though a cube keeps a shear stress of about 1 GPa, and aged them: it put a vacancy (neutral, and +2) or a proton at each O, or a hydride beside each metal atom, relaxed, undid that and relaxed again, and kept any form that was over 0.04 eV lower with no O–O or metal–metal bond. A wider search can still find lower ones. A sputtered or ALD film isn't made so, and its structure may differ.", "known_errors": "At 34 sites r²SCAN's search was repeated with twice the effort and another seed. Of their 60 forms, 49 kept their energy within 0.05 eV. Seven came out lower, by up to 0.4 eV (about 30% of r²SCAN's gap), and four higher, by up to 0.75. Forms in five compositions were relaxed again in cells eight times as large, in r²SCAN at the lower cutoff and with no new search. Some bare vacancies then gave their electrons to the band, and fell by 0.4 to 1.5 eV (30% of r²SCAN's gap or more), so the small cell can hold forms that a film wouldn't. They were all three neutral ones whose filled level lay within 0.3 eV of the conduction edge, three of 13 from there to 0.7, and seven of nine at +1 within 0.6, but none of 13 deeper forms. With electrons kept at the defect, 39 levels moved by 0.05 eV (root mean square; 4% of that gap), and 81 formation energies by 0.06, but 20 others, in which more than five atoms move over 0.5 Å, by 0.18 (15%). At the same structures, 16 r²SCAN levels differed in VASP by 0.04 eV, and 40 formation energies by 0.07 (root mean squares; 3 and 5% of the gap). From each method's conduction edge, 29 levels lay on average 0.57 eV higher in r²SCAN than in the RPA with G₀W₀'s edge, and 0.40 higher in HSE06 (19 and 14% of G₀W₀'s gap). DD-PBE0's and HISS's differed from the RPA's by 2 and 5% of it (root mean squares), though their gaps are 17% wider.", "lab_check": "We found no measured energy of H₂ in such a film, so that is unchecked. In crystalline ZnO, r²SCAN's harmonic H–H stretch was 1.4% under the one that measured lines imply.", "cell": {"atoms": "In24 Ga24 Zn24 O96", "side_Å": 13.47, "film's_density_g/cm³": 5.24}, "site": "cell 3, site 123, an O that was chosen beside its cell's widest void", "cell's_gap_eV": {"r²SCAN": 1.25, "HSE06": 2.36, "DD-PBE0": 3.6, "HISS": 3.22, "HSE06, relaxed": 2.39}, "charges": [{"charge": "0", "starting_structures": "33, of which 2 went to another place or bonding", "hydrogen_is": "H₂", "hydrogen": [{"nearest_O_Å": 2.674, "other_H_Å": 0.748, "Bader_charge_e": 0.01}, {"nearest_O_Å": 2.724, "other_H_Å": 0.748, "Bader_charge_e": -0.03}], "from_the_chosen_site_Å": 6.69, "film's_change": {"furthest_move": "O by 0.02 Å"}, "atoms_within_3.5_Å_xyz": "H 0.06 0.03 0.37; H -0.06 -0.03 -0.37; O 0.95 0.76 2.78; O 0.32 0.33 -3.04; Ga -2.42 -0.97 1.77; O 2.52 1.71 -1.01; O -0.92 -1.75 2.53; O -2.97 -1.44 -0.01; O -2.16 0.68 2.45; O -0.59 3.05 1.35", "H's_wavenumbers_cm⁻¹": [4315, 405, 337, 222, 192, 101], "formation_energy_eV": {"r²SCAN": -0.08, "HSE06": -0.01, "DD-PBE0": -0.01, "HISS": -0.02, "HSE06, relaxed": -0.01}, "to_add_for_a_free_energy_eV": {"for its H, against 0.05 bar of H₂": {"100 °C": 0.49, "250 °C": 0.66, "400 °C": 0.83}}}], "notes": ["At charge 0, it settled outside the places or the bonding that were searched, and the values are for where it went."], "note_on_the_runs": "A run of rough relaxations has up to four, with the time of all and the steps of the longest.", "run_times": ["rough r²SCAN relaxations of a search, in our DFT code, 12 runs (168 to 170 atoms): 40 to 713 s each on 8 vCPUs (AMD EPYC).", "relaxations with a learned potential, and not DFT (170 atoms): 8 s on one shared H100.", "r²SCAN relaxation and single point, in our DFT code, 2 runs (168 to 170 atoms): 244 to 263 s each on 8 vCPUs (AMD EPYC).", "single points in HSE06, DD-PBE0, HISS, with the search for lower states, in our DFT code, 2 runs (168 to 170 atoms): 38 to 42 s each on one H200.", "HSE06 relaxation and single point, in our DFT code, 2 runs (168 to 170 atoms): 23 to 24 s each on one H200.", "r²SCAN force constants by finite differences, in our DFT code (170 atoms): 484 s on 8 vCPUs (Intel Xeon).", "the molecule H₂ in each method, in our DFT code (2 atoms): 47 s on one H200.", "single points in r²SCAN, HSE06, DD-PBE0, HISS, with the search for lower states, in our DFT code (168 atoms): 137 s on one H200.", "single points in HSE06, with the search for lower states, in our DFT code (168 atoms): 43 s on one H200."]}